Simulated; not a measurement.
{"formula": "Ge2SeS", "space_group": "P2_1/m", "property": "surface energy and band edges", "of": {"face": "(0 0 1)", "termination": "Ge, with Se at 0.22 Å beneath it as cut"}, "method": {"name": "r²SCAN+rVV10 on a slab, with HSE06 for the band edges that are marked so", "program": "dft", "known_error": "In our tests on ten faces, ionisation energies were on average 0.4 eV off in HSE06 and 0.8 in r²SCAN, and up to 1.1 and 1.7 too low (MgO), and seven faces' affinities 0.3 and 0.4 eV off on average, and up to 0.9 and 1.2; the surface energy is untested."}, "notes": ["Layers, chains or molecules can stay where the learned potential left them, with forces under the limit, so the outer atoms' moves are unsure.", "The cut breaks no bond between nearest neighbours.", "The slab is bare and stoichiometric. A learned potential (PET-OMat) chose its cut and starting positions, from which r²SCAN+rVV10 relaxed it, with its middle held. A reconstruction may have been missed.", "The remaining notes are on the crystal's structure and ground state.", "The gap in r²SCAN+rVV10 is typically 20 to 30% too narrow, by our tests."], "values": {"surface_energy_J_per_m2": 0.25, "cleavage_energy_meV_per_A2": 30.7, "ionisation_energy_eV": 4.9, "electron_affinity_eV": 3.69, "ionisation_energy_hse06_eV": 5.02, "electron_affinity_hse06_eV": 3.48, "gap_at_face_eV": 1.21, "tensile_surface_stress_averaged_over_directions_N_per_m": 0.0, "outer_atoms_move_out_from_slab_middle_A": {"Ge": -0.04}}, "measured": ["Measured on Ge2SeS (alloy, Pnma): ionisation energy 5.6 eV (XPS)."], "structure": {"cell": {"a": 4.499, "b": 3.708, "c": 10.725, "beta": 90.54}, "sites": [["Ge", "2e", 0.1103, 0.25, 0.3669], ["Ge", "2e", 0.3631, 0.25, 0.8847], ["Se", "2e", 0.5082, 0.25, 0.6536], ["S", "2e", 0.9856, 0.25, 0.1462]], "relaxed_in": "r²SCAN+rVV10", "starting_structure": "an ordered model of a disordered alloy, made by putting other elements into a structure from the Materials Project or the Crystallography Open Database and relaxing it with the learned potential PET-OMat", "slab": {"atoms": 16, "thickness_A": 21.4, "surface_cell": {"a": 3.71, "b": 4.5, "gamma": 90.0}}}, "ground_state": {"method": "r²SCAN+rVV10", "program": "dft", "energy_above_hull_meV_per_atom": 30, "magnetic_order": "none"}, "notes_on_the_results": {"notes": ["Another cut of this face gives 0.27 J/m²."]}, "run_times": {"this_property": ["The learned potential PET-OMat, first guess at the structure, which DFT may not use (8 atoms): 8 s on 4 vCPUs (Intel Xeon).", "The learned potential PET-OMat, screening and relaxations of candidate slabs, 3 runs (at most 128 atoms): from 49 s (1 face) to 2.1 min (13 faces) on 16 vCPUs, summing to 4.0 min.", "r²SCAN+rVV10 relaxation in a fixed cell, 2 runs (8 atoms, 20 k-points, cell with vacuum): 13 s (5 steps) and 13 s (4 steps) on 4 vCPUs (AMD EPYC).", "r²SCAN+rVV10 relaxation in a fixed cell, 6 runs (cell with vacuum): from 6 s (16 atoms, 20 k-points, 2 steps) to 36 s (40 atoms, 10 k-points, 8 steps) on 16 vCPUs (AMD EPYC), summing to 2.1 min.", "r²SCAN+rVV10 single point, 11 runs: from 6 s (8 atoms, 12 k-points, cell with vacuum) to 28 s (24 atoms, 8 k-points, cell with vacuum) on 4 vCPUs, summing to 2.5 min.", "r²SCAN+rVV10 single point, 4 runs (12 k-points, cell with vacuum): from 12 s (24 atoms) to 33 s (48 atoms) on 16 vCPUs (AMD EPYC), summing to 80 s.", "r²SCAN+rVV10 single point with band energies, 4 runs (cell with vacuum): from 12 s (16 atoms, 30 k-points, bands at 39 k-points) to 56 s (48 atoms, 12 k-points, bands at 21 k-points) on 16 vCPUs (AMD EPYC), summing to 2.0 min.", "r²SCAN+rVV10 single point with band energies, 2 runs (8 atoms, bands at 1 k-point): 7 s (36 k-points) and 10 s (96 k-points) on 4 vCPUs (AMD EPYC).", "HSE06 single point with band energies (8 atoms, 96 k-points, bands at 4 k-points): 28 s on 16 vCPUs (AMD EPYC).", "HSE06 single point, 4 runs (cell with vacuum): from 22 s (8 atoms, 12 k-points) to 7.7 min (32 atoms, 4 k-points) on 16 vCPUs (AMD EPYC), summing to 13 min.", "Together these used 6.3 vCPU-hours.", "These runs were for 4 cuts of its faces together."]}}